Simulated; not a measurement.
{"formula": "Zn3SeS2", "space_group": "Cc", "property": "phonon spectrum", "method": {"name": "harmonic phonons by finite displacements in r²SCAN", "program": "The DFT code for the forces and phonopy 4.13 for the interpolation, with our own scripts for the force constants and sums", "known_error": "In our tests of r²SCAN on insulators without moments, the highest optical frequency at Γ, without any longitudinal shift, was typically 1.3% from the measured one (91 crystals) and the entropy at 298 K 1.2% (62), with nine in ten within about 6 and 4%, but one soft polar mode was 30% too low."}, "notes": ["The force constants are from frozen waves at 6 distinct wavevectors, on a superlattice that is at least 13 Å across.", "The LO–TO splitting is from Born charges and ε∞ found by perturbation theory with r²SCAN.", "The optical frequencies at Γ are without the shift of the longitudinal modes.", "The sums over the modes are given whether or not the crystal survives to each temperature, and leave out anharmonicity and thermal expansion.", "An instability between the calculated wavevectors could be missed, as could a weak one to a uniform strain.", "The Debye temperature is that of a Debye spectrum with the same mean frequency, and can lie far from the usual one, which rests on the sound waves.", "The dispersion's lines are in the reciprocal axes of the conventional cell, and run from Γ up to the wave that doubles the primitive cell. A point with * is interpolated, which is least sure for the lowest branches, and can make a real mode imaginary. At ζ = 0 the longitudinal modes have their shift for that direction.", "Wavevectors q are in the reciprocal axes of the conventional cell. After ≡ comes the shortest equivalent one.", "The remaining notes are on the crystal's structure and ground state.", "The gap in r²SCAN is typically 20 to 30% too narrow, by our tests."], "values": {"has_imaginary_modes": false, "highest_frequency_cm-1": 337, "optical_frequencies_at_gamma_cm-1": [65, 65, 79, 84, 90, 91, 110, 110, 113, 115, 179, 179, 185, 186, 187, 210, 210, 212, 213, 218, 221, 277, 281, 284, 292, 292, 295, 296, 312, 316, 321, 321, 326], "highest_longitudinal_frequency_at_gamma_cm-1": 337, "frequencies_at_zone_boundary_cm-1": {"q = (0, 0, 1/2)": [52, 52, 52, 52, 81, 81, 90, 90, 110, 110, 113, 113, 132, 132, 180, 180, 185, 185, 211, 211, 214, 214, 223, 223, 286, 286, 288, 288, 296, 296, 315, 315, 321, 321, 326, 326], "q = (1, 0, 0) ≡ (0, 1, 0)": [53, 56, 65, 66, 78, 80, 84, 84, 91, 93, 110, 111, 126, 131, 180, 182, 189, 208, 212, 213, 213, 217, 221, 225, 279, 284, 293, 294, 296, 301, 306, 312, 313, 318, 325, 333], "q = (1/2, 1/2, 0)": [58, 65, 73, 77, 79, 82, 86, 92, 100, 103, 108, 110, 130, 138, 175, 177, 179, 180, 211, 214, 216, 217, 222, 230, 281, 288, 292, 296, 298, 300, 310, 313, 316, 320, 325, 332], "q = (1/2, 1/2, 1/2)": [64, 65, 68, 74, 75, 78, 82, 86, 88, 89, 100, 101, 143, 148, 167, 170, 189, 207, 212, 214, 216, 218, 222, 227, 283, 289, 292, 293, 297, 299, 306, 312, 317, 318, 323, 327], "q = (1, 0, 1/2) ≡ (0, 1, 1/2)": [72, 72, 79, 79, 82, 82, 89, 89, 92, 92, 104, 104, 153, 153, 161, 161, 179, 179, 214, 214, 216, 216, 228, 228, 291, 291, 294, 294, 296, 296, 311, 311, 317, 317, 327, 327]}, "dispersion_cm-1": {"(ζ, 0, 0)": {"ζ = 0": [0, 0, 0, 65, 65, 79, 84, 90, 91, 109, 110, 113, 115, 179, 179, 185, 186, 187, 210, 210, 213, 217, 221, 227, 279, 281, 291, 292, 294, 297, 311, 312, 318, 321, 326, 337], "ζ = 1/2*": [48, 57, 76, 78, 82, 84, 88, 90, 90, 103, 111, 112, 131, 156, 157, 177, 181, 184, 211, 212, 216, 219, 222, 228, 282, 288, 292, 294, 298, 299, 311, 312, 317, 319, 325, 331], "ζ = 1": [53, 56, 65, 66, 78, 80, 84, 84, 91, 93, 110, 111, 126, 131, 180, 182, 189, 208, 212, 213, 213, 217, 221, 225, 279, 284, 293, 294, 296, 301, 306, 312, 313, 318, 325, 333]}, "(0, ζ, 0)": {"ζ = 0": [0, 0, 0, 65, 65, 79, 84, 90, 91, 109, 110, 113, 115, 179, 180, 185, 186, 187, 210, 211, 211, 218, 218, 228, 277, 284, 292, 292, 295, 296, 310, 316, 319, 321, 324, 336], "ζ = 1/2*": [29, 48, 69, 70, 75, 78, 84, 84, 88, 96, 101, 104, 112, 165, 181, 184, 188, 200, 210, 212, 213, 217, 220, 227, 278, 284, 292, 293, 295, 299, 309, 313, 316, 318, 325, 335], "ζ = 1": [53, 56, 65, 66, 78, 80, 84, 84, 91, 93, 110, 111, 126, 131, 180, 182, 189, 208, 212, 213, 213, 217, 221, 225, 279, 284, 293, 294, 296, 301, 306, 312, 313, 318, 325, 333]}, "(0, 0, ζ)": {"ζ = 0": [0, 0, 0, 65, 65, 79, 84, 90, 91, 109, 110, 113, 115, 179, 179, 185, 186, 187, 210, 211, 213, 214, 221, 226, 281, 284, 292, 292, 295, 297, 312, 313, 320, 321, 326, 329], "ζ = 1/4*": [30, 31, 62, 63, 71, 82, 85, 87, 92, 110, 110, 112, 114, 172, 180, 180, 185, 186, 210, 211, 214, 214, 222, 225, 283, 285, 291, 291, 295, 296, 314, 314, 321, 321, 326, 328], "ζ = 1/2": [52, 52, 52, 52, 81, 81, 90, 90, 110, 110, 113, 113, 132, 132, 180, 180, 185, 185, 211, 211, 214, 214, 223, 223, 286, 286, 288, 288, 296, 296, 315, 315, 321, 321, 326, 326]}}, "density_of_states": {"bin_width_cm-1": 20, "percent_of_modes": [0, 1, 2, 11, 14, 7, 1, 2, 6, 6, 11, 5, 0, 0, 16, 10, 6]}, "mean_frequency_cm-1": 193, "mean_frequency_by_element_cm-1": {"Zn": 149, "Se": 167, "S": 273}, "debye_temperature_of_the_mean_frequency_K": 371, "widest_gap_cm-1": 47, "branch_groups": [{"branches": 24, "range_cm-1": [0, 230], "kinetic_energy_percent": {"Zn": 67, "Se": 25}}, {"branches": 12, "range_cm-1": [277, 337], "kinetic_energy_percent": {"S": 84, "Zn": 15}}], "zero_point_energy_meV_per_atom": 36.0, "vibrational_free_energy_meV_per_atom": {"50 K": 35, "100 K": 32, "200 K": 14, "298 K": -13, "600 K": -141, "1000 K": -368}, "vibrational_entropy_J_per_K_mol_atoms": {"50 K": 3.4, "100 K": 10.4, "200 K": 22.7, "298 K": 31.4, "600 K": 48.1, "1000 K": 60.7}, "isochoric_heat_capacity_J_per_K_mol_atoms": {"50 K": 6.6, "100 K": 14.0, "200 K": 20.8, "298 K": 22.9, "600 K": 24.4, "1000 K": 24.7}, "isochoric_specific_heat_at_298_K_J_per_g_K": 0.405, "mean_on_site_force_constant_N_per_m": {"Zn": 107, "Se": 151, "S": 152}, "rms_displacement_along_one_axis_at_298_K_Å": {"Zn": 0.106, "Se": 0.092, "S": 0.092}, "rms_displacement_along_one_axis_at_0_K_Å": {"Zn": 0.047, "Se": 0.041, "S": 0.049}, "rms_displacement_by_axis_at_298_K_Å": {"Zn": {"a": 0.105, "b": 0.105, "c": 0.107}, "Se": {"a": 0.091, "b": 0.091, "c": 0.094}, "S": {"a": 0.091, "b": 0.091, "c": 0.093}}}, "structure": {"cell": {"a": 6.712, "b": 11.63, "c": 6.71, "beta": 109.46}, "sites": [["Zn", "4a", 0, 0.0828, 0], ["Zn", "4a", 0.0152, 0.2437, 0.5009], ["Zn", "4a", 0.0183, 0.4102, 0.0132], ["Se", "4a", 0.386, 0.0848, 0.1288], ["S", "4a", 0.3857, 0.2524, 0.6301], ["S", "4a", 0.3865, 0.417, 0.1297]], "relaxed_in": "r²SCAN", "starting_structure": "a calculated one from the Alexandria database"}, "ground_state": {"method": "r²SCAN", "program": "dft", "energy_above_hull_meV_per_atom": 6, "magnetic_order": "none"}, "notes_on_the_results": {"notes": ["The zone's boundary is listed only where a wave doubles the cell. The softest mode there has 62% of its kinetic energy on Zn, 23% on Se and 15% on S."]}, "run_times": {"this_property": ["r²SCAN single point (12 atoms, 128 k-points): 36 s on 4 vCPUs (AMD EPYC).", "r²SCAN single point, 162 runs: from 10 s (12 atoms, 128 k-points) to 47 s (24 atoms, 64 k-points) on 16 vCPUs (AMD EPYC), summing to 69 min.", "r²SCAN DFPT permittivity and Born charges with their ground state (12 atoms, 4×4×4 k-mesh, further k-points of its own for the field's response): 42 s on 16 vCPUs (AMD EPYC).", "phonopy, phonon spectrum and thermal properties from given force constants (12 atoms): 4 s on 4 vCPUs (AMD EPYC).", "phonopy, phonon density of states from given force constants (12 atoms): 2 s on 4 vCPUs (AMD EPYC).", "phonopy, phonon dispersion from given force constants (12 atoms): 1 s on 4 vCPUs (AMD EPYC).", "Together these used 19 vCPU-hours."]}}